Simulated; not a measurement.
{"formula": "AgCuVO4", "space_group": "I-4", "property": "lattice thermal conductivity", "of": {"temperature_K": 300}, "method": {"name": "the phonons' Boltzmann equation with three-phonon, four-phonon and isotope scattering but none by spins, and wave-like tunnelling between branches, on forces from r²SCAN", "program": "The DFT code, phono3py 4.13 and FourPhonon 1.3, with our own scripts for the force constants", "known_error": "In our test of r²SCAN near 300 K on 7 crystals with such strongly damped phonons, it was typically a factor of 1.4 from the measured value, and mostly too low. None of those was a metal or a magnet, or held hydrogen."}, "notes": ["Ag and Cu are ordered here on sites with like surroundings, over which a real sample may mix them at random. The conductivity is the ordered model's. Scattering by disorder is left out, so the disordered alloy's may be several times lower, above all where it mixes unlike masses.", "The conductivity is a mean over directions, for the perfect lattice as it is at 0 K, whether or not that survives to this temperature.", "The force constants were fitted to the forces in 100 randomly displaced supercells, with Born charges found by perturbation theory with PBEsol+U, on the crystal as relaxed in that, with a U of 7 eV on Cu and 2.4 eV on V.", "The forces are those of the antiferromagnetic state that was calculated, at 0 K. Heat that the spins carry is left out, and so is their scattering of phonons. That scattering would lower the lattice's part, above all where the spins are disordered. In our test at 300 K, MnF₂, MnO and MnTe, and NiO and Fe₂O₃ with a U, came out at 0.7 to 1.4 times their measured conductivities, but Cr₂O₃ at 3.4 times.", "The strongest bonds set the cubic forces' share, which says little of a loosely held atom.", "The carriers' medians are weighted by the heat that each mode carries, and that of the free path needn't be the product of the other two. These medians follow whichever modes still carry the heat, so more scattering can raise them.", "The carriers' speed along a direction is only its part that way, and the figures that name no direction are of the mean.", "Branches are counted from the lowest at each wavevector.", "The phonons' mesh has 1,458 wavevectors, and a listed mode's share of the heat is that of all its equivalent wavevectors together. The modes nearest Γ also stand for the longer waves that the mesh misses, so their shares, and those of the lowest frequencies, depend on the mesh. The four-phonon rates are sampled at random, so the lifetime and share of a mode that is scattered mostly that way can be far off.", "Tunnelling between branches is in the conductivity, and is left out of the shares of the heat and of the medians.", "The heat capacity and the diffusivity too are the vibrations' alone.", "Wavevectors q are in the reciprocal axes of the conventional cell.", "The remaining notes are on the crystal's structure and ground state.", "r²SCAN binds monovalent Cu in oxides too weakly against divalent Cu and the metal, by about 0.1 eV for each Cu atom in our test against measurement. So it makes Cu₂O unstable against CuO and Cu, though the real one is stable.", "r²SCAN can choose the wrong magnetic order, or give one to a crystal that really has none."], "caution": "Some of these results are doubtful; see the notes after them.", "values": {"conductivity_W_per_m_K": 1.9, "conductivity_by_axis_W_per_m_K": {"a": 2.4, "b": 2.4, "c": 0.85}, "isotopically_pure_conductivity_W_per_m_K": 1.9, "conductivity_in_100_nm_grains_W_per_m_K": 1.6, "conductivity_by_axis_within_one_100_nm_grain_W_per_m_K": {"a": 2.0, "b": 2.0, "c": 0.63}, "frequency_below_which_heat_is_carried_in_100_nm_grains_cm-1": {"50%": 72, "90%": 236}, "percent_of_heat_by_the_lowest_three_branches_in_100_nm_grains": 52, "lattice_thermal_diffusivity_mm2_per_s": 0.78, "isochoric_heat_capacity_MJ_per_m3_K": 2.36, "heat_carriers": {"median_free_path_nm": 6.7, "median_speed_km_per_s": 1.8, "median_lifetime_ps": 2.8, "percent_of_heat_capacity_that_carries_half_the_heat": 1.8}, "heat_carriers_along_the_best_direction": {"median_speed_km_per_s": 1.7, "median_lifetime_ps": 2.5, "percent_of_heat_capacity_that_carries_half_the_heat": 1.4}, "heat_carriers_along_the_worst_direction": {"median_speed_km_per_s": 1.2, "median_lifetime_ps": 9.5, "percent_of_heat_capacity_that_carries_half_the_heat": 0.25}, "frequency_below_which_heat_is_carried_cm-1": {"50%": 53, "90%": 228}, "percent_of_heat_by_frequency_cm-1": {"0 to 50": 48, "50 to 100": 23, "100 to 150": 9, "150 to 200": 6, "200 to 250": 8, "250 to 300": 2, "over 300": 5}, "percent_of_heat_by_branch": {"1": 17, "2": 25, "3": 17, "4": 10, "5": 4, "6": 5, "7 to 21": 22}, "modes_that_carry_the_most_heat": [{"branch": 3, "at": "q = (1/9, 0, 1/9)", "equivalent_wavevectors": 8, "frequency_cm-1": 40, "speed_km_per_s": 4.9, "lifetime_ps": 6.5, "percent_of_heat": 3.7}, {"branch": 3, "at": "q = (1/9, 0, 0)", "equivalent_wavevectors": 4, "frequency_cm-1": 37, "speed_km_per_s": 5.3, "lifetime_ps": 7.9, "percent_of_heat": 3.2}, {"branch": 1, "at": "q = (1/9, 0, 0)", "equivalent_wavevectors": 4, "frequency_cm-1": 11, "speed_km_per_s": 1.8, "lifetime_ps": 65, "percent_of_heat": 3.0}, {"branch": 2, "at": "q = (1/9, 0, 1/9)", "equivalent_wavevectors": 8, "frequency_cm-1": 19, "speed_km_per_s": 2.3, "lifetime_ps": 24, "percent_of_heat": 2.9}, {"branch": 2, "at": "q = (1/9, 0, 0)", "equivalent_wavevectors": 4, "frequency_cm-1": 16, "speed_km_per_s": 2.4, "lifetime_ps": 32, "percent_of_heat": 2.5}, {"branch": 1, "at": "q = (0, 0, 1/9)", "equivalent_wavevectors": 2, "frequency_cm-1": 6, "speed_km_per_s": 1.2, "lifetime_ps": 220, "percent_of_heat": 2.1}, {"branch": 2, "at": "q = (0, 0, 1/9)", "equivalent_wavevectors": 2, "frequency_cm-1": 6, "speed_km_per_s": 1.2, "lifetime_ps": 220, "percent_of_heat": 2.1}, {"branch": 1, "at": "q = (1/9, 1/9, 0)", "equivalent_wavevectors": 4, "frequency_cm-1": 17, "speed_km_per_s": 1.9, "lifetime_ps": 40, "percent_of_heat": 1.6}], "heat_capacity_weighted_anharmonic_linewidth_percent_of_frequency": 4.3, "cubic_forces_at_classical_thermal_displacements_percent_of_harmonic": 18, "four_phonon_percent_of_heat_carrying_phonons_scattering": 21, "tunnelling_percent_of_conductivity": 13}, "structure": {"cell": {"a": 5.585, "c": 6.172}, "sites": [["Ag", "2a", 0, 0, 0], ["Cu", "2b", 0, 0, 0.5], ["V", "2c", 0, 0.5, 0.25], ["O", "8g", 0.1474, 0.2943, 0.41]], "relaxed_in": "r²SCAN", "starting_structure": "a calculated one from the Alexandria database"}, "ground_state": {"method": "r²SCAN", "program": "dft", "energy_above_hull_meV_per_atom": 59, "magnetic_order": "antiferromagnetic"}, "notes_on_the_results": {"notes": ["The conductivity would be 27% higher without four-phonon scattering, and unchanged in the relaxation-time approximation.", "Our own correction for the longest sound waves, which phono3py's mesh samples poorly, gives 10% of the conductivity.", "The grains' walls are taken to scatter every phonon. The conductivity in grains includes 0.25 W/(m K) of tunnelling, which was calculated again with the walls' scattering added to the modes' widths. The values by axis within one grain include tunnelling.", "Tunnelling isn't calculated again for the mean values without four-phonon scattering and with one isotope of each element, but is held at 0.24 W/(m K).", "By the fitted force constants, the lowest optical mode at Γ is 63 cm⁻¹, moving the atoms mostly along c, with 60% of its kinetic energy on Ag and 27% on Cu; and the lowest mode of the waves that double the cell, at q = (1/2, 0, 1/2), is 44 cm⁻¹, moving the atoms mostly along c, with 68% of its kinetic energy on Ag, 13% on O and 11% on V. A mode can be low because its atoms are heavy, so these shares needn't show which atom is held most loosely.", "At 300 K its phonons are strongly damped. Heat then also shifts their frequencies, which is left out, and can change the value by a third or more.", "A separate calculation of its harmonic spectrum, by frozen waves, found no imaginary mode at its own wavevectors.", "The remaining notes are on the crystal's structure and ground state.", "Another structure of this formula, one from the Materials Project in space group Pnma, lies 47 meV per atom below the crystal.", "Without a U, the gap in r²SCAN of a compound with moments on an open d shell can be several times too narrow."]}, "run_times": {"this_property": ["Drawing of randomly displaced supercells: 2 s on 4 vCPUs (AMD EPYC).", "r²SCAN single point, 104 runs (spin-polarised): from 8 s (42 atoms, 2×2×2 k-mesh) to 2.5 min (70 atoms, 12 k-points) on 16 vCPUs, summing to 62 min.", "PBEsol+U single point, 6 runs (14 atoms, spin-polarised): from 11 s (36 k-points, light settings) to 65 s (256 k-points) on 4 vCPUs (Intel Xeon), summing to 3.0 min.", "PBEsol+U search for the lowest filling of the orbitals, 2 runs (14 atoms, 3×3×3 k-mesh, spin-polarised, light settings): 10 to 35 s each on 4 vCPUs (Intel Xeon).", "PBEsol+U relaxation (14 atoms, 96 k-points, spin-polarised, 6 steps): 28 s on 16 vCPUs (Intel Xeon).", "PBEsol+U single point with band energies, 2 runs (14 atoms, 200 k-points, spin-polarised): 20 s (bands at 30 k-points) and 38 s (bands at 112 k-points) on 16 vCPUs (Intel Xeon).", "PBEsol+U single point with band energies (14 atoms, 200 k-points, bands at 19 k-points, spin-polarised): 43 s on 4 vCPUs (Intel Xeon).", "PBEsol+U DFPT permittivity and Born charges with their ground state (14 atoms, 200 k-points, further k-points of its own for the field's response, spin-polarised): 58 s on 16 vCPUs (AMD EPYC).", "phono3py and FourPhonon, phonon Boltzmann transport with three-phonon scattering and randomly sampled four-phonon processes, after a fit of force constants to given forces (7 atoms, 1,458 three-phonon q-points): 4.9 min on 16 vCPUs (AMD EPYC).", "Together these used 19 vCPU-hours."]}}